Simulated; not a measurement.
{"formula": "KAcPtO3", "space_group": "C2/m", "property": "effective masses", "method": {"name": "r²SCAN without spin–orbit coupling or phonons, as the bare bands' conductivity masses, averaged over each edge's carriers at 300 K", "program": "The DFT code and BoltzTraP2 26.3.1"}, "notes": ["A carrier's mass is the harmonic mean over directions.", "The distance to the next band is the least at one k-point, among the states within 0.1 eV of the edge.", "Spin–orbit coupling on its heavy atoms can change the masses markedly.", "Values are capped at 50 mₑ. A heavier mass is only rough, and the interpolation's noise can make it far too light.", "Coordinates of k are in the reciprocal axes of the conventional cell."], "caution": "Some of these results are doubtful; see the notes after them.", "structure": {"cell": {"a": 13.803, "b": 4.029, "c": 7.683, "beta": 106.8}, "sites": [["K", "4i", 0.138, 0, 0.0649], ["Pt", "4i", 0.4939, 0, 0.7321], ["Ac", "4i", 0.1512, 0, 0.5907], ["O", "4i", 0.0071, 0, 0.3014], ["O", "4i", 0.337, 0, 0.6407], ["O", "4i", 0.3501, 0, 0.2022]], "relaxed_in": "r²SCAN", "starting_structure": "a calculated one from the Alexandria database"}, "values": {"electron_mass_mₑ": 0.4, "electron_masses_by_direction_mₑ": {"along b": 0.14, "along a": 2.7, "normal to the ab plane": "over 50"}, "electron_density_of_states_mass_mₑ": 2.1, "effective_density_of_conduction_states_at_300_K_per_cm3": 7.7e+19, "conduction_bottom_at": "zone-boundary point k = (1, 0, 0)", "distance_to_the_next_conduction_band_eV": 0.1, "hole_mass_mₑ": 2.6, "hole_masses_by_direction_mₑ": {"along b": 0.93, "along c": 19, "normal to the bc plane": "over 50"}, "hole_density_of_states_mass_mₑ": 7.1, "effective_density_of_valence_states_at_300_K_per_cm3": 4.7e+20, "valence_top_at": "zone-boundary point k = (0.5, 0.5, 0)", "distance_to_the_next_valence_band_eV": 0.34}, "ground_state": {"method": "r²SCAN", "program": "dft", "energy_above_hull_meV_per_atom": 28, "magnetic_order": "none"}, "notes_on_the_results": {"notes": ["Electrons, whose edge lies at the zone-boundary point k = (1, 0, 0): 0.14 mₑ along b, 2.67 along a and 480 normal to the ab plane, with a harmonic mean of 0.40. Their density-of-states mass, with all bands and valleys, is 2.12 mₑ. At the edge's own wavevector, the next band lies 0.20 eV higher. Among the states within 0.1 eV of the edge, that vertical distance falls to about 0.10 eV.", "Holes, whose edge lies at the zone-boundary point k = (0.5, 0.5, 0): 0.93 mₑ along b, 19.0 along c and 150 normal to the bc plane, with a harmonic mean of 2.63. Their density-of-states mass, with all bands and valleys, is 7.09 mₑ. At the edge's own wavevector, the next band lies 0.37 eV lower. Among the states within 0.1 eV of the edge, that vertical distance falls to about 0.34 eV.", "HSE06 puts the valence top near k = (0, 0.49, 0), so the holes' masses may differ from these.", "The gap of these bands, 0.76 eV, is well under HSE06's with spin–orbit coupling, 2.16, so a light band's mass is probably too light.", "The remaining notes are on the crystal's structure and ground state.", "In our tests on compounds of Rh, Ir, Pd, Pt or Au with oxygen or a halogen, so narrow a gap in r²SCAN was typically 45 to 65% narrower than HSE06's, which may itself be too wide."], "on_the_method": {"known_error": "These bands' gap is far from HSE06's, which our tests don't cover, and a light band's mass can then be off by a factor of two or more."}}, "run_times": {"this_property": ["r²SCAN single point with band energies, 5 runs (12 atoms, 108 k-points): from 11 s (bands at 286 k-points) to 34 s (bands at 320 k-points) on 16 vCPUs, summing to 1.9 min.", "r²SCAN single point with band energies (12 atoms, 108 k-points, bands at 1 k-point): 45 s on 4 vCPUs (Intel Xeon).", "BoltzTraP2, band interpolation and Boltzmann transport (12 atoms, 5 bands, 572 irreducible k-points): 5 s on 4 vCPUs (AMD EPYC).", "Together these used 33 vCPU-minutes."]}}